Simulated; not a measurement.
{"property": "XPS core-level shifts at a defect", "host": "Hf₀.₅Zr₀.₅O₂ in hafnia's polar orthorhombic form, with Hf and Zr in alternate (001) planes", "formula": "HfZrO4", "space_group": "Pc", "defect": "an interstitial O next to an interstitial O", "symbol": "O_i–O_i(+2)", "charge": 2, "series": ["Core-level shifts of the host's atoms around native defects in Hf₀.₅Zr₀.₅O₂ in hafnia's polar orthorhombic form, with Hf and Zr in alternate (001) planes"], "method": "Every value is calculated by DFT, and not measured, in the plane-wave PAW program VASP 6.6.1. The cell has 144 sites, on a lattice from r²SCAN in our DFT code, with one mean-value k-point, a cutoff of 410 eV and the PAW files Hf_sv_GW, O and Zr_sv. The start is the lowest state of this charge in an earlier search of many sites, shapes and spins, in r²SCAN and HSE06. Its relaxation is in the meta-GGA r²SCAN, as a closed shell. That state's bonds, charges and core levels are used to choose at most three atoms, within 5.5 Å of the defect. On that structure, r²SCAN, the screened hybrid HSE06 and the GGA PBEsol give each one's binding energy as the difference of two total energies (ΔSCF), without and with a whole core hole. Its electron leaves the cell, the valence electrons relax, and the atoms and the other core electrons are held. The hole has no spin, and there is no spin–orbit coupling. Such an energy holds a constant of the PAW file, so only its shift is given, from a reference in the same supercell. Our own code aligns each cell with the perfect one by its far atoms' core levels, and takes out the potential of a charged defect's images, as Kumagai and Oba's point charges (Phys. Rev. B 89, 195205) in the crystal's calculated static permittivity. Bader charges are from critic2, with the smooth valence density summed in the whole density's basins, so they can differ from all-electron ones. The warm-ups start from neutral atoms' density, which in a charged cell draws a harmless warning from VASP's mixer (BRMIX).", "definitions": "A positive shift is to a higher binding energy. It's that between two peaks of one sample, with one Fermi level, in the limit of few defects. A defect that moves the Fermi level also moves all the peaks together, which isn't counted. A charged defect's own potential is counted, with no screening by free carriers or by a nearby defect of the other sign. The initial-state part is from the Kohn–Sham core level in the ground state, and the screening part is the rest, which is negative where the electrons screen the hole better than at the reference. The final state is the one that an SCF with a closed shell reached, and there are no satellites, widths or intensities. Few atoms lie beside a dilute defect, so a shift doesn't show that its peak could be seen. A small v is a vacancy.", "lab_check": "This method missed its lab check, whose mark was a mean miss of 25%. On 36 shifts of a host's atom with one or two known bonds changed, r²SCAN's mean miss was 0.63 eV, or 56% of the measured shifts' mean size (59% in HSE06 and 52% in PBEsol). Of the 34 that were measured at 0.3 eV or more, it gave 33 the right sign and 1 almost no shift, but it gave the smaller shift of Si–H in silicon the wrong sign. All are lines of O, C, Si, Ge or As, so no metal's line was checked, and none was measured at a lone defect in a bulk crystal. They are of the same bond at a surface, at an interface or in a film, where its strain, screening and charge differ. Our shift was too large in 13 of the 14 where our defect was charged (mostly O–H), and too small in 15 of the 22 where it was neutral. On 6 shifts between two forms of a guest, mostly in heavily doped or implanted samples, r²SCAN's mean miss was 2.55 eV (89%), with every sign right. Most of that miss is from two shifts in SiO₂ between forms of opposite charge, which it made about 2.5 times too large.", "known_error": "In our tests in r²SCAN, a cell about twice as large moved 35 shifts at 16 charged defects by a mean 0.02 eV (1.5% of their mean size) and at most 0.08, and 12 shifts at 6 neutral ones by a mean 0.04 eV (6%) and at most 0.15, at a deep defect in silicon. A cutoff of 600 eV with harder PAW files for the light elements moved 20 shifts by a mean 0.01 eV (0.7%). Like atoms' core levels in the perfect cells differ by up to 0.04 eV, and mostly by under 0.01, so a shift of under 0.1 eV means little. Searching 61 defects again, with three times the random moves, found a lower state at 7 of their 183 stable charges (4%).", "notes": ["In our tests on a few gas molecules, this PAW file for Hf, with its frozen core, made Hf 4f shifts from the HfO₂ molecule's line about 0.3 eV (19%) larger than all-electron ΔSCF's in PySCF."], "lines": [{"line": "O 1s", "atom": "O2", "which": "part of the defect itself, on no site of O's own or sharing one", "neighbours_in_r²SCAN": "1 O at 1.47 Å, 1 Hf at 2.04 Å and 1 Zr at 2.19 Å", "Bader_charge_in_r²SCAN_e": -0.66, "against": "the mean line of O's sites in the perfect crystal", "shift_eV": {"r²SCAN": 2.7, "HSE06": 2.84, "PBEsol": 2.57}, "agreement_between_methods": "The three methods agree on the sign. They span 0.27 eV, or 10% of their mean size.", "parts_in_r²SCAN_eV": {"initial_state": 2.6, "screening": 0.1}, "alignment_and_images_included_in_r²SCAN_eV": 0.38, "reference_sites_in_r²SCAN": [{"share": 0.25, "neighbours": "2 Hf at 2.12 to 2.24 Å and 2 Zr at 2.15 to 2.26 Å", "Bader_charge_e": -1.34, "shift_from_the_mean_eV": 0.21}, {"share": 0.25, "neighbours": "2 Hf at 2.13 to 2.25 Å and 2 Zr at 2.13 to 2.26 Å", "Bader_charge_e": -1.34, "shift_from_the_mean_eV": 0.23}, {"share": 0.25, "neighbours": "2 Hf at 2.04 to 2.13 Å and 1 Zr at 2.17 Å", "Bader_charge_e": -1.32, "shift_from_the_mean_eV": -0.22}, {"share": 0.25, "neighbours": "2 Zr at 2.04 to 2.16 Å and 1 Hf at 2.13 Å", "Bader_charge_e": -1.32, "shift_from_the_mean_eV": -0.22}]}, {"line": "Zr 3d", "atom": "Zr12", "which": "the Zr whose bonds the defect changes most, or one of several such, which is on or near a site of its own, 2.4 Å from the nearest part of the defect", "neighbours_in_r²SCAN": "8 O at 2.08 to 2.39 Å", "Bader_charge_in_r²SCAN_e": 2.68, "against": "the line of Zr in the perfect crystal", "shift_eV": {"r²SCAN": 0.44, "HSE06": 0.48, "PBEsol": 0.4}, "agreement_between_methods": "The three methods agree on the sign. They span 0.08 eV, or 18% of their mean size.", "parts_in_r²SCAN_eV": {"initial_state": 0.48, "screening": -0.04}, "alignment_and_images_included_in_r²SCAN_eV": 0.36, "reference_sites_in_r²SCAN": [{"neighbours": "7 O at 2.04 to 2.26 Å", "Bader_charge_e": 2.67}]}, {"line": "Hf 4f", "atom": "Hf8", "which": "the Hf whose bonds the defect changes most, or one of several such, which is on or near a site of its own, 2.1 Å from the nearest part of the defect", "neighbours_in_r²SCAN": "8 O at 2.01 to 2.69 Å", "Bader_charge_in_r²SCAN_e": 2.63, "against": "the line of Hf in the perfect crystal", "shift_eV": {"r²SCAN": 0.34, "HSE06": 0.38, "PBEsol": 0.32}, "agreement_between_methods": "The three methods agree on the sign. They span 0.06 eV, or 17% of their mean size.", "parts_in_r²SCAN_eV": {"initial_state": 0.34, "screening": 0.0}, "alignment_and_images_included_in_r²SCAN_eV": 0.37, "reference_sites_in_r²SCAN": [{"neighbours": "7 O at 2.04 to 2.25 Å", "Bader_charge_e": 2.66}]}], "structure_in_r²SCAN": {"shape": "One O lies between the sites, with 1 O at 1.48 Å, 2 Hf at 2.09 to 2.22 Å and 1 Zr at 2.39 Å. One O lies between the sites, with 1 O at 1.47 Å, 1 Hf at 2.04 Å and 1 Zr at 2.19 Å. One O lies 0.93 Å from a 3-fold site of O, with 1 O at 1.47 Å, 2 Zr at 2.11 to 2.14 Å and 1 Hf at 2.69 Å. A 3-fold site of O is empty, 1.39 Å from the O, 1.24 Å from the O and 1.95 Å from the O. The empty site of O is of kind 3 of 4, which has 2 Hf at 2.04 to 2.13 Å and 1 Zr at 2.17 Å in the perfect crystal. The site of O that holds O and O is of kind 4 of 4, which has 2 Zr at 2.04 to 2.16 Å and 1 Hf at 2.13 Å in the perfect crystal.", "largest_force_eV_per_Å": 0.03, "triplet_above_the_closed_shell_at_this_structure_and_k_point_eV": 3.51, "nearest_and_most_shifted_atoms": {"columns": "atom, x, y and z (Å from the defect's middle), Bader charge (e), and initial-state shift (eV; Hf 4f, O 1s and Zr 3d) from its own site in the perfect crystal, or for one of the defect's own atoms from its reference", "rows": ["O1 -0.305 -0.014 1.479 -0.67 +2.95", "O2 1.242 -0.192 -0.114 -0.66 +2.60", "O3 -0.994 0.142 -1.502 -0.72 +2.61", "O4 -1.130 -0.252 -2.907 -0.70 +2.61", "O5 2.673 -0.473 0.066 -0.73 +3.21", "O6 -1.226 0.057 2.638 -0.76 +3.18", "Hf7 0.915 -1.823 1.061 +2.62 +0.19", "Hf8 -1.858 1.219 0.804 +2.63 +0.34", "Zr9 -2.052 -1.686 -1.558 +2.67 +0.30", "Zr10 0.858 1.185 -1.775 +2.66 +0.20", "O11 1.520 -0.704 2.810 -1.30 +0.21", "Zr12 0.644 1.100 3.363 +2.68 +0.48", "O13 -0.533 2.363 -0.391 -1.34 +0.43", "O14 2.108 2.126 -0.431 -1.32 +0.52", "O15 1.554 -0.542 -2.581 -1.29 +0.16", "O16 -2.621 -0.607 0.266 -1.30 +0.21", "O17 -3.293 2.102 -0.437 -1.34 +0.52"]}, "primitive_cell_Å": ["0.0000 5.0511 0.0000", "-0.0077 0.0000 5.0781", "5.2654 0.0000 -0.0080"], "supercell_matrix": [[-2, 1, -1], [1, -2, -1], [-1, -2, 1]], "nearest_image_Å": 12.5}, "run_times": ["r²SCAN relaxation in VASP, with core levels and a triplet's single point (146 atoms): 1,351 s on 16 vCPUs (AMD EPYC).", "r²SCAN relaxation of the perfect cell in VASP, with core levels (144 atoms): 748 s on 16 vCPUs (AMD EPYC).", "r²SCAN single point in VASP, and its Bader charges in critic2, 2 runs (144 to 146 atoms): 243 to 303 s each on 16 vCPUs (AMD EPYC).", "r²SCAN single points without a core hole and with each, in VASP, from a semilocal warm-up, 4 runs (144 to 146 atoms): 438 to 1,349 s each on 16 vCPUs (AMD EPYC, Intel Xeon).", "HSE06 single point without a core hole, in VASP, from a semilocal warm-up, 2 runs (144 to 146 atoms): 1,170 to 1,276 s each on 16 vCPUs (AMD EPYC).", "HSE06 single point with a core hole, in VASP, from a semilocal warm-up, 9 runs (144 to 146 atoms): 953 to 1,931 s each on 16 vCPUs (AMD EPYC, Intel Xeon).", "PBEsol single points without a core hole and with each, in VASP, from a semilocal warm-up, 4 runs (144 to 146 atoms): 208 to 673 s each on 16 vCPUs (AMD EPYC).", "PBEsol single point without a core hole, in VASP, from a semilocal warm-up (144 atoms): 122 s on 16 vCPUs (AMD EPYC)."]}